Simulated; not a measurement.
{"formula": "Ir4SnBi12", "space_group": "Im-3", "property": "plasma frequency and Fermi velocity", "method": {"name": "r²SCAN+rVV10", "program": "The DFT code and BoltzTraP2 26.3.1", "known_error": "In our tests on 28 metals, its plasma frequencies missed the measured ones by 13% in the median and were mostly too high, most of all in the magnets Fe and FeSn, at 1.7 and 2.6 times the measured."}, "notes": ["BoltzTraP2 interpolated the bands from 213 irreducible k-points. The sums over the Fermi surface are at 300 K, without spin–orbit coupling. The plasma frequency is Drude's, unscreened. All electrons are taken to have one mean free path λ, which isn't calculated. Correlations that make electrons heavier are left out."], "structure": {"cell": {"a": 9.731}, "sites": [["Ir", "8c", 0.25, 0.25, 0.25], ["Sn", "2a", 0, 0, 0], ["Bi", "24g", 0, 0.1562, 0.3329]], "relaxed_in": "r²SCAN+rVV10", "starting_structure": "a calculated one from the Alexandria database"}, "values": {"plasma_frequency_eV": 2.98, "rms_fermi_velocity_1e5_m_per_s": 5.66, "resistivity_times_mean_free_path_1e-16_ohm_m2": 32.6}, "ground_state": {"method": "r²SCAN+rVV10", "program": "dft", "energy_above_hull_meV_per_atom": 57, "magnetic_order": "none"}, "notes_on_the_results": {"notes": ["On their own k-mesh, these sums have 0.29 states per eV and atom at the Fermi level."]}, "run_times": {"this_property": ["r²SCAN+rVV10 single point with band energies, 7 runs (17 atoms, 5×5×5 k-mesh): from 12 s (bands at 18 k-points) to 99 s (bands at 320 k-points) on 16 vCPUs (Intel Xeon), summing to 5.7 min.", "BoltzTraP2, band interpolation and Boltzmann transport, 4 runs (17 atoms, 7 bands): from 3 s (18 irreducible k-points) to 4 s (213 irreducible k-points) on 4 vCPUs (Intel Xeon), summing to 14 s.", "Together these used 93 vCPU-minutes."]}}